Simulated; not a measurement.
{"formula": "Hf2AlSi3", "space_group": "Amm2", "property": "relaxed structure and formation energy", "method": {"name": "r²SCAN", "program": "dft", "known_error": "On alloys and other crystals with few anions or none in our tests, it missed measured formation enthalpies by 0.05 eV per atom and volumes by 1.5% on average. Its competing phases and elements may have used any of our builds. Put on one zero, their energies agreed within 0.13 meV per atom in nine of ten, but about one magnetic run in fifty ended in another state."}, "notes": ["A learned potential took the relaxation's first steps, and DFT finished it. No distortion of lower symmetry was looked for, except any that an order of spins or orbitals brings, so the crystal may be unstable against one.", "The values with spin–orbit coupling rest on a further run, with no atom moved. All the others leave it out.", "The hull is built from a list of measured and predicted phases of these elements, in the same method. Most of those were relaxed by a learned potential and then loosely by DFT, which in a few left the potential's cell as it was.", "In our tests the cohesive energies of 22 transition metals missed by 0.4 eV per atom on average, and a compound carries its elements' errors in proportion.", "The states at the Fermi level are averaged over about 0.1 eV.", "A label such as Hf1 counts that element's sites, in the structure's order.", "The formation energy is relative to hcp Hf, fcc Al and diamond Si.", "Our list of phases has no other structure of this formula, so none was compared."], "structure": {"cell": {"a": 3.683, "b": 3.734, "c": 14.396}, "sites": [["Hf", "2a", 0, 0, 0], ["Hf", "2b", 0.5, 0, 0.1983], ["Al", "2a", 0, 0, 0.3489], ["Si", "2a", 0, 0, 0.6563], ["Si", "2b", 0.5, 0, 0.5426], ["Si", "2b", 0.5, 0, 0.8503]], "relaxed_in": "r²SCAN", "before_relaxation": {"source": "a guess, made by putting other elements into another crystal's structure, and relaxing or resizing it with learned potentials", "space_group": "Amm2", "cell": {"a": 3.666, "b": 3.749, "c": 14.393}, "sites": [["Hf", "2a", 0, 0, 0], ["Hf", "2b", 0.5, 0, 0.1971], ["Al", "2a", 0, 0, 0.3494], ["Si", "2a", 0, 0, 0.6549], ["Si", "2b", 0.5, 0, 0.5419], ["Si", "2b", 0.5, 0, 0.8486]]}}, "values": {"formation_energy_eV_per_atom": -0.56, "energy_above_hull_meV_per_atom": 13, "cohesive_energy_eV_per_atom": 5.61, "band_gap_eV": 0.0, "states_at_fermi_level_per_eV_per_atom": 0.24, "unenhanced_sommerfeld_coefficient_mJ_per_K2_per_mol_of_atoms": 0.56, "density_g_per_cm3": 7.86, "volume_Å3_per_atom": 16.5, "magnetic_order": "none", "formation_energy_with_spin_orbit_eV_per_atom": -0.561, "band_gap_with_spin_orbit_eV": 0.0, "states_at_fermi_level_with_spin_orbit_per_eV_per_atom": 0.22, "dimensions_of_bonding": 3, "is_polar": true, "nearest_neighbours_Å": {"Si–Si": 2.46, "Al–Si": 2.62, "Hf–Si": 2.69}, "neighbours": {"Hf1": "8 Si (4 at 2.69, 2 at 2.83 and 2 at 2.92 Å), 2 Al at 2.87 Å and 2 Hf at 3.40 Å", "Hf2": "8 Si (4 at 2.69, 2 at 2.88 and 2 at 2.92 Å), 2 Al at 2.84 Å and 2 Hf at 3.40 Å", "Al": "4 Si at 2.62 Å and 4 Hf (2 at 2.84 and 2 at 2.87 Å)", "Si1": "2 Si at 2.46 Å and 6 Hf (4 at 2.69 and 2 at 2.92 Å)", "Si2": "2 Si at 2.46 Å and 6 Hf (4 at 2.69 and 2 at 2.92 Å)", "Si3": "4 Al at 2.62 Å and 4 Hf (2 at 2.83 and 2 at 2.88 Å)"}, "shortest_distances_of_other_pairs_Å": {"Al–Al": 3.68}, "lowest_mixture_of_other_formulas": [{"formula": "HfSi", "space_group": "Pnma", "share_of_atoms": 0.556, "formation_energy_eV_per_atom": -0.857, "structure_is_from": "the Materials Project"}, {"formula": "HfAl3", "space_group": "I4/mmm", "share_of_atoms": 0.222, "formation_energy_eV_per_atom": -0.439, "structure_is_from": "the Materials Project"}, {"formula": "Si", "share_of_atoms": 0.222}], "energy_above_that_mixture_meV_per_atom": 13}, "notes_on_the_results": {"notes": ["The relaxed crystal is itself among the listed phases, one built by analogy with a form of Ti₂AlSi₃.", "No lower state came from starting with parallel spins."]}, "run_times": {"relaxation_and_ground_state": ["The learned potential PET-MAD, first guess at the structure, which DFT may not use (6 atoms): 10 s on 4 vCPUs (Intel Xeon).", "r²SCAN single point, 5 runs (6 atoms): from 9 s (320 k-points, light settings) to 19 s (896 k-points) on 4 vCPUs (AMD EPYC), summing to 66 s.", "r²SCAN relaxation (6 atoms, 384 k-points, 6 steps): 21 s on 4 vCPUs (AMD EPYC).", "r²SCAN single point with band energies (6 atoms, 448 k-points, bands at 369 k-points): 9 s on 16 vCPUs (AMD EPYC).", "r²SCAN single point with density of states (6 atoms, 196 k-points, 1,568-point k-mesh for the density of states): 19 s on 4 vCPUs (AMD EPYC).", "r²SCAN+SOC single point with density of states (6 atoms, 196 k-points, 1,568-point k-mesh for the density of states): 22 s on 16 vCPUs (AMD EPYC).", "Together these used 16 vCPU-minutes."]}}